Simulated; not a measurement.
{"formula": "CaLa2Co2", "space_group": "Cmmm", "property": "magnetic ground state among collinear orders", "method": {"name": "r²SCAN", "program": "dft", "known_error": "On metals of V to Ni other than oxides and halides in our tests, it told rightly whether a magnet has a net moment or is an antiferromagnet in 82 of 96, made strong magnets' net moments 14% too large on average, and gave moments to 13 of 22 that have no magnetic order. Its competing phases and elements may have used any of our builds. Put on one zero, their energies agreed within 0.13 meV per atom in nine of ten, but about one magnetic run in fifty ended in another state."}, "notes": ["The moments are spins alone, and a site's is that within a sphere whose radius is about 0.4 of its atom's shortest bond.", "r²SCAN puts the magnetic metals Cr, Fe and Co too low in energy beside many of their compounds, so one that has been made can seem unstable, most of all where that element is among its competing phases.", "Plain r²SCAN's moments in the antiferromagnetic metals that we tested were about right where the measured ones are large, but 1 to 2 μB too high where those are about 2 μB or less. Plain r²SCAN also gives moments, small or large, to many metals that have no magnetic order."], "caution": "Some of these results are doubtful; see the notes after them.", "values": {"magnetic_order": "antiferromagnetic", "kind_of_order_is_decided_in_this_method": true, "net_moment_μB_per_formula_unit": 0.0, "site_moments_μB": {"Ca": [0.15, -0.15], "Co": [1.58, -1.58]}, "list_of_orders": [{"order": "the ground state's order (spins opposed in none of the Co–Co pairs at 2.27 Å, all at 4.12 Å and none at 7.57 Å)", "energy_meV_per_magnetic_atom": -37}, {"order": "spins opposed in none of the Co–Co pairs at 2.27 Å, half at 4.12 Å and none at 7.57 Å", "energy_meV_per_magnetic_atom": -20}, {"order": "spins opposed in none of the Co–Co pairs at 2.27 Å, half at 4.12 Å and all at 7.57 Å", "energy_meV_per_magnetic_atom": -18.0}, {"order": "spins opposed in none of the Co–Co pairs at 2.27 Å, all at 4.12 Å and all at 7.57 Å", "energy_meV_per_magnetic_atom": -17.1}, {"order": "parallel spins", "energy_meV_per_magnetic_atom": 0}, {"order": "spins opposed in all of the Co–Co pairs at 2.27 Å, none at 4.12 Å and none at 7.57 Å (0.7 μB on Co)", "energy_meV_per_magnetic_atom": 209}]}, "structure": {"cell": {"a": 4.006, "b": 17.764, "c": 4.074}, "sites": [["Ca", "2a", 0, 0, 0], ["La", "4j", 0, 0.343, 0.5], ["Co", "4i", 0, 0.2206, 0]], "relaxed_in": "r²SCAN", "starting_structure": "a calculated one from the Alexandria database"}, "ground_state": {"method": "r²SCAN", "program": "dft", "energy_above_hull_meV_per_atom": 84}, "notes_on_the_results": {"notes": ["By their coarse meshes of k-points, the list's energies can be several meV off.", "Spins are parallel out to 4.01 Å, and opposed in all of the Co–Co pairs at 4.07 Å and in all at 4.66 Å. The spins form alternating (001) layers, 4.1 Å apart.", "This is the lowest state found from 15 collinear starts. The list's distances and energies, per Co, are from rougher runs with fewer k-points, on the structure relaxed from parallel spins. With the two compared states relaxed and with the full k-points, this state lies 40 meV per Co below parallel spins. The list leaves out further states, from −15.7 up."]}}